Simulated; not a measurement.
{"formula": "Sr2Rh3Ir", "space_group": "R-3m", "property": "surface energy and work function", "of": {"face": "(0 1 -1 2)", "termination": "half a plane of Rh, with Sr at 0.96 Å beneath it as cut"}, "method": {"name": "r²SCAN on a slab", "program": "dft", "known_error": "In our r²SCAN tests on four faces of Fe and Ni, work functions were 0.25 to 1.0 eV too low, and Fe's mean surface energy matched measurement; other magnets' are untested."}, "notes": ["The slab was started in the crystal's magnetic order, and no other was tried at the face.", "The surface stress is rough: in our test on one face of a metal, it went from 0.8 to 1.9 N/m with the mesh and the thickness.", "The moments are sizes, for each element's outermost atoms, however deep those lie. Each is within a sphere whose radius is about 0.4 of its atom's shortest bond, so a change in that bond at the face changes the value by that alone.", "The cut leaves half of one plane on each side, and a face that ends in a whole plane can have very different values.", "The slab is bare and stoichiometric. A learned potential (PET-OMat) chose its cut and starting positions, from which r²SCAN relaxed it. A reconstruction may have been missed, and no other thickness was tried.", "The values leave out spin–orbit coupling.", "The remaining notes are on the crystal's structure and ground state.", "The magnetic orders were compared without spin–orbit coupling, which is strong on Ir, and can change which is lowest."], "caution": "The crystal's structure or ground state is in some doubt; see the notes after the results.", "values": {"surface_energy_J_per_m2": 1.37, "work_function_eV": 3.16, "tensile_surface_stress_averaged_over_directions_N_per_m": 1.6, "outer_atoms_move_out_from_slab_middle_A": {"Rh": -0.37}, "moment_within_spheres_of_topmost_atoms_μB": {"Ir": 0.08}, "their_moment_within_spheres_in_the_crystal_μB": {"Ir": 0.34}}, "structure": {"cell": {"a": 5.49, "c": 13.092}, "sites": [["Sr", "6c", 0, 0, 0.3744], ["Rh", "9d", 0.5, 0, 0.5], ["Ir", "3a", 0, 0, 0]], "relaxed_in": "r²SCAN", "starting_structure": "a calculated one from the Alexandria database", "slab": {"atoms": 36, "thickness_A": 11.5, "surface_cell": {"a": 5.49, "b": 10.79, "gamma": 90.0}}}, "ground_state": {"method": "r²SCAN", "program": "dft", "energy_above_hull_meV_per_atom": 7, "magnetic_order": "ferromagnetic", "kind_of_order_is_decided_in_this_method": false}, "notes_on_the_results": {"notes": ["The cut breaks 27.0 Sr–Rh (3.15 to 3.20 Å), 6.8 Rh–Ir (2.70 Å), 6.8 Rh–Rh (2.75 Å), 6.8 Sr–Ir (3.22 Å) and 6.8 Sr–Sr (3.35 Å) bonds per nm², for the two new faces together.", "Another cut of this face gives 1.45 J/m², as the mean of its two sides.", "Another cut of this face gives 1.39 J/m².", "The remaining notes are on the crystal's structure and ground state.", "The magnetic order is undecided, since the lowest states are too close to rank with confidence. DFT often gives a metal weak moments that the real one lacks, so this one's may not be real.", "Spin–orbit coupling takes the ground state's largest spin moment from 0.35 to 0.24 μB."]}, "run_times": {"this_property": ["The learned potential PET-OMat, first guess at the structure, which DFT may not use (6 atoms): 12 s on 4 vCPUs (AMD EPYC).", "The learned potential PET-OMat, screening and relaxations of candidate slabs, 3 runs (at most 96 atoms): from 32 s (1 face) to 2.2 min (12 faces) on 16 vCPUs, summing to 3.7 min.", "r²SCAN relaxation in a fixed cell, 9 runs (spin-polarised, cell with vacuum): from 75 s (18 atoms, 49 k-points, 4 steps) to 9.9 min (36 atoms, 28 k-points, 10 steps) on 16 vCPUs (Intel Xeon), summing to 39 min.", "r²SCAN single point, 14 runs: from 20 s (6 atoms, 1,500 k-points, spin-polarised) to 5.0 min (36 atoms, 60 k-points, spin-polarised, cell with vacuum) on 16 vCPUs, summing to 36 min.", "r²SCAN single point (6 atoms, 1,870 k-points): 2.2 min on 4 vCPUs (Intel Xeon).", "Together these used 21 vCPU-hours.", "These runs were for 7 cuts of its faces together."]}}